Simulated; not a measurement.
{"formula": "CeP", "space_group": "Fm-3m", "property": "phonon spectrum", "method": {"name": "harmonic phonons by finite displacements in r²SCAN+rVV10", "program": "The DFT code for the forces and phonopy 4.13 for the interpolation, with our own scripts for the force constants and sums", "known_error": "Our tests against measurement had no spectrum whose electrons changed their state."}, "notes": ["Wavevectors q are in the reciprocal axes of the conventional cell.", "The remaining notes are on the crystal's structure and ground state.", "r²SCAN leaves the 4f electron of trivalent Ce at the Fermi level, which can make an insulator a metal. A partly filled 4f shell has several states in r²SCAN, and a calculation can end in one that is up to 0.1 eV per atom above the lowest.", "r²SCAN+rVV10 can give a metal moments that are too large, or that the real one lacks, and can choose the wrong order."], "caution": "Some of these results are doubtful; see the notes after them.", "structure": {"cell": {"a": 5.895}, "sites": [["Ce", "4a", 0, 0, 0], ["P", "4b", 0.5, 0.5, 0.5]], "relaxed_in": "r²SCAN+rVV10", "starting_structure": "a measured one from the Crystallography Open Database"}, "values": {"has_imaginary_modes": null, "highest_frequency_cm-1": null, "mean_frequency_cm-1": null, "zero_point_energy_meV_per_atom": null, "vibrational_entropy_J_per_K_mol_atoms": null, "isochoric_heat_capacity_J_per_K_mol_atoms": null}, "ground_state": {"method": "r²SCAN+rVV10", "program": "dft", "energy_above_hull_meV_per_atom": 0, "magnetic_order": "ferromagnetic", "kind_of_order_is_decided_in_this_method": false}, "notes_on_the_results": {"notes": ["The spectrum isn't settled, since shifts of the atoms by about 0.003 Å changed the energy or the moments by more than harmonic forces allow.", "So the following numbers, which the forces give all the same, don't count as values. They may be far off, and show neither that the crystal is stable nor that it would distort. They were found by frozen waves at 8 distinct wavevectors, interpolated by phonopy from a superlattice that is at least 16 Å across. The lowest mode is 65 cm⁻¹ at q = (1/2, 0, 0).", "At Γ the optical modes are at 229 (×3) cm⁻¹. The whole spectrum's top is 258 cm⁻¹.", "On the zone's boundary, where a wave doubles the cell, the lowest mode at each point is 95 cm⁻¹ at X and 107 cm⁻¹ at L. The softest has 89% of its kinetic energy on Ce and 11% on P, and moves the atoms mostly across the wavevector. Ce moves furthest.", "The sums over the zone give a mean frequency of 172 cm⁻¹, a zero-point energy of 32.1 meV per atom, and at 298 K an entropy of 32.5 and a heat capacity of 23.4 J/(K·mol of atoms). The lowest gap in the spectrum runs from 168 to 224 cm⁻¹.", "The remaining notes are on the crystal's structure and ground state.", "The magnetic order is undecided, since the lowest states are too close to rank with confidence."]}, "run_times": {"this_property": ["r²SCAN+rVV10 single point (2 atoms, 16×16×16 k-mesh, spin-polarised): 1.8 min on 4 vCPUs (Intel Xeon).", "r²SCAN+rVV10 single point, 11 runs (spin-polarised): from 85 s (2 atoms, 16×16×16 k-mesh) to 27 min (8 atoms, 1,024 k-points) on 16 vCPUs, summing to 1.9 h.", "phonopy, phonon spectrum and thermal properties from given force constants (2 atoms): 2 s on 4 vCPUs (AMD EPYC).", "Together these used 31 vCPU-hours."]}}